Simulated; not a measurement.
{"material": "amorphous Fe₇₃Al₁₈Ta₉", "nominal_atomic_percent": {"Al": 18.0, "Fe": 73.0, "Ta": 9.0}, "how_its_cells_were_made": "The learned potential PET-OMat-S 1.0 cooled 4 melts of about 100 atoms (starting temperature 1900 to 2400 K) at 23 to 80 K/ps, with its pressure corrected to DFT's, to 45% of their starting temperature, and then to 300 K in a few ps. VASP, in r²SCAN at one k-point, with collinear spin from a ferromagnetic start, then relaxed each glass's atoms and volume at 0 K. So fast a quench leaves more disorder than a real glass has, and the composition may really crystallise or unmix.", "cell": "Number 1 of 4. One cell's values scatter about the glass's.", "atoms_in_the_cell": {"Al": 17, "Fe": 71, "Ta": 9}, "structure": {"method": "A learned potential's quench, relaxed in r²SCAN by VASP.", "cubic_cell_side_angstrom": 10.791, "positions_angstrom": {"Al": [[9.15, 8.2, 6.19], [9.65, 8.26, 0.27], [7.87, 0.19, 8.17], [6.54, 5.01, 8.72], [8.09, 3.19, 3.32], [0.11, 6.44, 9.6], [1.39, 7.4, 1.48], [7.49, 2.01, 5.88], [7.68, 1.24, 10.67], [5.24, 7.35, 8.75], [0.07, 0.48, 8.3], [7.47, 7.4, 4.36], [0.0, 0.19, 3.85], [2.23, 5.22, 8.49], [8.32, 10.25, 1.65], [9.44, 0.02, 6.0], [6.63, 5.49, 0.68]], "Fe": [[7.1, 4.89, 4.8], [8.77, 4.61, 9.57], [10.61, 4.44, 2.65], [7.67, 7.76, 1.75], [4.08, 9.46, 9.89], [10.67, 4.54, 7.82], [0.97, 1.26, 6.09], [1.06, 1.16, 10.52], [5.77, 10.14, 0.82], [1.93, 5.23, 0.56], [1.98, 9.07, 3.18], [5.58, 0.77, 9.48], [4.45, 5.47, 7.42], [4.01, 6.02, 1.51], [7.28, 2.62, 8.5], [7.89, 6.97, 9.89], [9.48, 5.84, 0.84], [8.32, 4.22, 6.93], [1.68, 2.98, 1.54], [9.62, 8.83, 8.57], [0.1, 3.87, 10.64], [6.07, 3.17, 10.59], [4.01, 8.36, 1.82], [3.71, 10.28, 6.46], [5.4, 9.71, 7.99], [8.19, 5.54, 2.74], [3.42, 6.96, 3.77], [7.45, 9.41, 10.09], [0.96, 9.55, 6.84], [4.43, 9.08, 4.3], [5.68, 7.75, 0.33], [4.11, 3.66, 1.09], [2.43, 9.77, 0.74], [5.14, 0.63, 4.59], [2.57, 5.81, 5.95], [0.16, 9.79, 1.61], [2.43, 3.25, 10.12], [9.64, 2.22, 9.6], [5.87, 3.75, 6.65], [0.84, 4.03, 5.59], [5.73, 6.7, 2.93], [9.02, 6.39, 7.81], [3.63, 2.12, 3.09], [2.45, 8.31, 5.53], [2.98, 7.26, 10.26], [6.41, 9.53, 3.07], [5.44, 1.18, 7.03], [5.86, 4.24, 2.61], [1.26, 2.36, 3.87], [0.19, 8.65, 4.73], [2.89, 7.91, 7.89], [9.74, 10.63, 10.4], [2.79, 0.52, 8.59], [9.94, 7.34, 2.8], [9.84, 2.47, 4.83], [9.7, 2.37, 7.2], [1.74, 0.7, 2.2], [4.06, 10.63, 2.52], [0.61, 7.01, 6.98], [2.55, 0.2, 4.54], [4.79, 7.63, 6.18], [6.86, 6.39, 6.61], [1.43, 2.64, 8.05], [8.82, 9.35, 3.9], [8.33, 3.6, 0.87], [4.8, 5.33, 5.04], [8.1, 0.78, 3.82], [4.35, 5.26, 10.03], [7.36, 8.35, 7.92], [1.07, 6.46, 4.12], [5.43, 2.96, 4.48]], "Ta": [[9.63, 5.62, 5.14], [2.72, 4.51, 3.41], [9.97, 1.77, 1.69], [6.16, 1.57, 2.13], [3.27, 2.66, 5.89], [1.2, 9.15, 9.53], [4.4, 3.02, 8.62], [3.7, 1.27, 0.38], [6.75, 9.79, 5.77]]}}, "density": {"method": "The volume that VASP's r²SCAN gave after the learned potential's quench.", "known_error": "Against 31 measured amorphous metals it was 3% high on average, and its root-mean-square error in a change was 9%.", "g_per_cm3": 8.0}}